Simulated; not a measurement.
{"formula": "RbF", "space_group": "Fm-3m", "property": "sound speeds, the Debye temperature, and rough estimates of the thermal conductivity", "method": {"name": "Christoffel's equation for sound, starting from the crystal as relaxed in revPBE+D3", "program": "dft", "run_in": "revPBE+D3", "by_quantity": ["Debye temperature, longitudinal speed of sound, transverse speed of sound: revPBE+D3, from the elastic constants"], "in_general": "The elastic constants, from strained cells in the ground state's own method, give the speeds and the Debye temperature. Cahill's model gives the conductivity of a glass, and Slack's formula a rough one for the crystal, with no scattering calculated and the anharmonicity guessed from Poisson's ratio. In our test on 51 measured crystals, with r²SCAN's elastic constants, Slack's was typically off by a factor of 2.6, either way. The ground state's own program gives the stresses. Our own scripts fit the elastic constants to them, and apply the published formulas."}, "values": {"longitudinal_sound_speed_of_a_polycrystal_in_km/s": 3.33, "shear_sound_speed_of_a_polycrystal_in_km/s": 1.87, "Debye_mean_of_the_sound_speeds_in_km/s": 2.06, "highest_sound_speed_in_any_direction_in_km/s": 3.68, "lowest_sound_speed_in_any_direction_in_km/s": 1.62, "acoustic_impedance_of_a_polycrystal_in_MRayl": 12.1, "Debye_temperature_from_the_elastic_constants_in_K": 213, "least_lattice_thermal_conductivity_at_300_K_by_Cahill's_model_in_W/(m_K)": 0.46, "lattice_thermal_conductivity_at_300_K_by_Slack's_formula_in_W/(m_K)": 3.8}, "structure": {"cell": {"a": 5.751}, "sites": [["Rb", "4a", 0, 0, 0], ["F", "4b", 0.5, 0.5, 0.5]], "relaxed_in": "revPBE+D3", "starting_structure": "a measured one from the Crystallography Open Database"}, "notes_on_the_results": {"notes": ["Sound, from the elastic constants by the DFT code's revPBE+D3: in a polycrystal 3.33 km/s lengthwise and 1.87 in shear, from a bulk modulus of 23.3 GPa, a shear modulus of 12.8 GPa and a density of 3.65 g/cm³. Its acoustic impedance is 12.1 MRayl.", "The three waves' speeds in km/s are 3.68, 1.62 and 1.62 along a. Over all directions they range from 1.62 to 3.68.", "Debye temperature: 213 K, from a mean speed of 2.06 km/s, which is over the single crystal's directions and weights the slowest waves most.", "Cahill's model gives 0.46 W/(m K) at 300 K for the conductivity that its lattice would have as a glass, which is roughly the least that it could have.", "Slack's formula gives 3.8 W/(m K) at 300 K, for 2 atoms in the primitive cell and a Grüneisen parameter of 1.59, which is only guessed from Poisson's ratio, 0.27. No scattering of phonons was calculated."]}, "run_times": {"this_calculation": ["revPBE+D3 relaxation in a fixed cell for the elastic constants, 2 runs (2 atoms, 7×7×7 k-mesh, 1 step): 1 s each on 4 vCPUs (Intel Xeon)."]}}